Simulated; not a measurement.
{"formula": "BaGe2As2", "space_group": "P4_2mc", "property": "band gap under pressure", "method": {"name": "r²SCAN+rVV10, from cells of slightly less and more volume with the shape and atoms relaxed, at 0 K", "program": "dft", "known_error": "In our tests of r²SCAN on nine mostly stiff crystals without moments, the gap's dE/d ln V was on average 1.0 eV from the measured one and its dE/dP 7 meV per GPa, though a soft crystal's error per GPa can be many times that."}, "caution": "Some of these results are doubtful; see the notes after them.", "values": {"gap_slope_with_pressure_meV_per_GPa": -6.5, "gap_slope_with_log_volume_eV": 0.34, "least_direct_gap_slope_with_log_volume_eV": 2.32, "hydrostatic_bulk_modulus_GPa": 51.8}, "structure": {"cell": {"a": 7.815, "c": 8.663}, "sites": [["Ba", "2a", 0, 0, 0], ["Ba", "2c", 0, 0.5, 0.023], ["Ge", "4e", 0.1633, 0.5, 0.6076], ["Ge", "4e", 0.3346, 0.5, 0.3673], ["As", "8f", 0.2307, 0.2457, 0.7555]], "relaxed_in": "r²SCAN+rVV10", "starting_structure": "a measured one from the Crystallography Open Database"}, "ground_state": {"method": "r²SCAN+rVV10", "program": "dft", "energy_above_hull_meV_per_atom": 0, "band_gap_eV": 0.39, "magnetic_order": "none"}, "notes_on_the_results": {"notes": ["With 1% less and more volume (steps of 0.01 in ln V), and the shape and atoms relaxed, the pressure changes by +0.53 and −0.51 GPa, which is a bulk modulus of 51.8 GPa. Each 1% of volume changes a by 0.33% and c by 0.35%.", "The r²SCAN+rVV10 gap changes by −3 meV when squeezed and by +4 meV when stretched, so dE/d ln V is 0.34 eV and dE/dP is −6.5 meV per GPa.", "The least direct gap changes by −22 meV when squeezed and by +24 meV when stretched, so its dE/d ln V is 2.32 eV and its dE/dP is −44.8 meV per GPa.", "A slope of under 1 eV in the volume is within the method's error, so even its sign is unsure.", "The remaining notes are on the crystal's structure and ground state.", "In r²SCAN+rVV10, a gap as narrow as this crystal's is often half the real one, or less."]}, "run_times": {"this_property": ["r²SCAN+rVV10 relaxation in a fixed cell, 5 runs (20 atoms, 5×5×5 k-mesh): from 19 s (1 step) to 83 s (5 steps) on 16 vCPUs (AMD EPYC), summing to 3.9 min.", "r²SCAN+rVV10 single point with band energies, 3 runs (20 atoms, bands at 23 k-points): from 18 s (48 k-points) to 24 s (54 k-points) on 16 vCPUs (AMD EPYC), summing to 65 s.", "Together these used 79 vCPU-minutes."]}}